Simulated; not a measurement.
{"formula": "Sr2Rh2Cu3", "space_group": "C2/m", "property": "electric field gradients and quadrupole couplings", "method": {"name": "r²SCAN", "program": "dft", "known_error": "In our tests on 74 crystals, 83 quadrupole couplings of various elements lay typically 10% from the measured ones, and within 25% four times in five, though small ones can be far off."}, "notes": ["The gradients are for atoms at rest. Vzz is the tensor's principal value of largest size. A coupling is the size of eQVzz/h, for the isotope's tabulated quadrupole moment Q (Stone, IAEA, INDC(NDS)-0833, 2021). A site's number counts its element's sites in the structure's order."], "caution": "Some of these results are doubtful; see the notes after them.", "structure": {"cell": {"a": 10.619, "b": 4.2, "c": 7.1, "beta": 118.68}, "sites": [["Sr", "4i", 0.3606, 0, 0.2347], ["Rh", "4i", 0.3788, 0, 0.7974], ["Cu", "2a", 0, 0, 0], ["Cu", "4i", 0.1673, 0, 0.4222]], "relaxed_in": "r²SCAN", "starting_structure": "a calculated one from the Alexandria database"}, "values": {"sites": {"Sr": {"Vzz_1e21_V_per_m2": -10.3, "asymmetry": 0.51, "isotope": "87Sr", "quadrupole_coupling_size_MHz": 76.0, "highest_NQR_line_MHz": 12.4}, "Rh": {"Vzz_1e21_V_per_m2": 8.14, "asymmetry": 0.28}, "Cu1": {"Vzz_1e21_V_per_m2": 4.51, "asymmetry": 0.19, "Vzz_axis": "at 84° to its shortest bond (to Rh)", "isotope": "63Cu", "quadrupole_coupling_size_MHz": 24.0, "highest_NQR_line_MHz": 12.1}, "Cu2": {"Vzz_1e21_V_per_m2": 4.35, "asymmetry": 0.26, "Vzz_axis": "at 74° to its shortest bond (to Rh)", "isotope": "63Cu", "quadrupole_coupling_size_MHz": 23.1, "highest_NQR_line_MHz": 11.7}}}, "ground_state": {"method": "r²SCAN", "program": "dft", "energy_above_hull_meV_per_atom": 32, "magnetic_order": "none"}, "notes_on_the_results": {"notes": ["By Löwdin's projections, Cu1's d orbitals hold 9.70 electrons, and dxy + dx²−y² − (dxz + dyz)/2 − dz² is −0.07, with z along the axis of Vzz; Cu2's d orbitals hold 9.74 electrons, and dxy + dx²−y² − (dxz + dyz)/2 − dz² is −0.05, with z along the axis of Vzz. These counts move charge from anions to cations, so they compare only between sites with like neighbours, and to about 0.03 electron. A positive imbalance makes Vzz more positive, but uneven p orbitals, which aren't counted, often outweigh it.", "At Sr and Rh, a coarser mesh of k-points may change the gradient by up to a quarter, or by 0.04 × 10²¹ V/m² where it is small."]}, "run_times": {"this_property": ["r²SCAN single point with electric field gradients, 2 runs (7 atoms): 21 s (1,323 k-points) and 40 s (2,916 k-points) on 16 vCPUs (AMD EPYC).", "r²SCAN single point (7 atoms, 672 k-points): 16 s on 16 vCPUs (AMD EPYC).", "Together these used 21 vCPU-minutes."]}}